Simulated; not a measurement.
{"formula": "Pr7Co6Al7", "space_group": "P4/mbm", "property": "altermagnetism and spin splitting", "method": {"name": "r²SCAN", "program": "our DFT code", "known_error": "Its classing of a given order agreed with a second analysis for all 137 antiferromagnets in our tests, so it is as sure as the calculated order and structure."}, "notes": ["The class leaves out the moments of the 4f electrons that are held in the core, and so holds only while those have no order of their own.", "The remaining notes are on the crystal's structure and ground state.", "Pr is calculated as trivalent, with its 4f electrons held in the core, so their moment and levels are left out. Its PAW file is pslibrary's, regenerated with an added f projector that was set by agreement with VASP.", "r²SCAN puts the magnetic metals Cr, Fe and Co too low in energy beside many of their compounds, so one that has been made can seem unstable, most of all where that element is among its competing phases.", "r²SCAN can give a metal moments that are too large, or that the real one lacks, and can choose the wrong order."], "caution": "The crystal's structure or ground state is in some doubt; see the notes after the results.", "values": {"is_altermagnet_without_4f_moments": false, "largest_spin_moment_within_a_sphere_without_4f_moments_μB": 1.28, "best_other_order_less_best_altermagnet_meV_per_magnetic_atom": -15}, "structure": {"cell": {"a": 13.943, "c": 4.213}, "sites": [["Pr", "2a", 0, 0, 0], ["Pr", "4h", 0.133, 0.633, 0.5], ["Pr", "8i", 0.0451, 0.2613, 0], ["Co", "4h", 0.4272, 0.9272, 0.5], ["Co", "8i", 0.169, 0.7879, 0], ["Al", "2d", 0, 0.5, 0], ["Al", "4h", 0.2876, 0.7876, 0.5], ["Al", "8j", 0.1017, 0.8602, 0.5]], "relaxed_in": "r²SCAN", "starting_structure": "a measured one from the Crystallography Open Database"}, "ground_state": {"method": "r²SCAN", "program": "our DFT code", "energy_above_hull_meV_per_atom": 84, "magnetic_order_without_4f_moments": "antiferromagnetic"}, "notes_on_the_results": {"notes": ["In the calculated order, spins are parallel out to 2.34 Å, and opposed in all of the Co1–Co1 pairs at 2.87 Å. An element's sites are numbered as they come in the structure. The real crystal's pattern can be another.", "It isn't an altermagnet, since a translation takes one spin's atoms to the other's, which makes the two spins' bands the same at every k-point. Of the orders that were searched, the best altermagnet lies 15 meV per Co higher.", "The remaining notes are on the crystal's structure and ground state.", "In its magnetic order, a distortion shifts atoms by up to 0.02 Å, which is averaged out in the structure that is given."]}}